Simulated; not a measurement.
{"formula": "La3CoAlS7", "space_group": "P6_3", "property": "surface energy and band edges", "of": {"face": "(0 0 0 1)", "terminations": ["S (out of CoS4), with 3 La at 1.32 Å, 3 S at 1.70 Å, 4 S at 3.03 Å, Co at 3.14 Å, Al at 3.91 Å, 3 La at 4.38 Å, 3 S at 4.75 Å, CoS4 at 6.10 Å and Al at 6.97 Å beneath it as cut", "Al, with CoS3 (out of CoS4) at 0.87 Å and 3 S at 2.21 Å beneath it as cut"]}, "method": {"name": "r²SCAN on a slab", "program": "dft"}, "notes": ["The cut isn't flat, but goes round some atoms.", "The cut breaks 6.7 La–S (2.99 to 3.07 Å), 3.4 Co–S (2.62 Å) and 2.2 Al–S (2.22 Å) bonds per nm², besides 3.4 La–S (3.69 Å) contacts, for the two new faces together.", "The slab's two sides differ, so its energy and stress are their means, and any pair of numbers is in the order of the terminations.", "The slab is bare and stoichiometric. A learned potential (PET-OMat) chose its cut.", "The remaining notes are on the crystal's structure and ground state.", "r²SCAN can choose the wrong magnetic order, or give one to a crystal that really has none."], "caution": "Some of these results are doubtful; see the notes after them.", "values": {"mean_surface_energy_J_per_m2": null, "ionisation_energy_eV": null, "electron_affinity_eV": null}, "structure": {"cell": {"a": 10.153, "c": 6.127}, "sites": [["La", "6c", 0.1438, 0.3742, 0], ["Co", "2a", 0, 0, 0.292], ["Al", "2b", "1/3", "2/3", 0.4225], ["S", "2b", "1/3", "2/3", 0.7845], ["S", "6c", 0.0891, 0.2271, 0.5612], ["S", "6c", 0.1003, 0.5792, 0.2786]], "relaxed_in": "r²SCAN", "starting_structure": "a calculated one from the Materials Project", "slab": {"atoms": 96, "thickness_A": 24.5, "surface_cell": {"a": 10.15, "b": 10.15, "gamma": 120.0}}}, "ground_state": {"method": "r²SCAN", "program": "dft", "energy_above_hull_meV_per_atom": 7, "magnetic_order": "antiferromagnetic"}, "notes_on_the_results": {"notes": ["Those differ slightly, which adds to the error of any difference between the runs, and can by itself fail a check.", "As cut, the slab seems to have an electric field inside, from a polar cut or from charge that passes between its sides, and it wasn't relaxed. Another termination of this face needn't have one. Such a field tilts a slab's levels, and makes its energy depend on its thickness. So its figures are unreliable, and none is given as a value.", "The remaining notes are on the crystal's structure and ground state.", "In its magnetic order, a distortion shifts atoms by up to 0.04 Å, which is averaged out in the structure that is given.", "Without a U, the gap in r²SCAN of a compound with moments on an open d shell can be several times too narrow."], "on_the_method": {"known_error": "None applies, since it gives no value."}}, "run_times": {"this_property": ["The learned potential PET-OMat, first guess at the structure, which DFT may not use (48 atoms): 9 s on 4 vCPUs (Intel Xeon).", "The learned potential PET-OMat, screening and relaxations of candidate slabs, 6 runs: from 8 s (at most 96 atoms) to 7.3 min (at most 200 atoms, 9 faces) on 16 vCPUs, summing to 18 min.", "r²SCAN single point (240 atoms, 4 k-points, spin-polarised, cell with vacuum): 12 min on 32 vCPUs (Intel Xeon).", "r²SCAN single point, 17 runs (spin-polarised): from 32 s (48 atoms, 3×3×3 k-mesh) to 13 min (144 atoms, 9 k-points, cell with vacuum) on 16 vCPUs (AMD EPYC), summing to 93 min.", "r²SCAN single point, out of memory (240 atoms, 16 k-points, spin-polarised, cell with vacuum): 14 s on 16 vCPUs (AMD EPYC).", "r²SCAN relaxation in a fixed cell, 5 runs (spin-polarised, cell with vacuum): from 3.0 min (96 atoms, 16 k-points, 2 steps) to 15 min (96 atoms, 6 k-points, 8 steps) on 16 vCPUs (AMD EPYC), summing to 32 min.", "r²SCAN relaxation in a fixed cell, 2 runs (144 atoms, 6 k-points, spin-polarised, cell with vacuum): 9.3 min (6 steps) and 10 min (8 steps) on 32 vCPUs (AMD EPYC).", "r²SCAN single point with band energies, 5 runs (spin-polarised): from 18 s (48 atoms, 9 k-points, bands at 1 k-point) to 22 min (144 atoms, 9 k-points, bands at 14 k-points, cell with vacuum) on 16 vCPUs (AMD EPYC), summing to 45 min.", "HSE06 single point with band energies (48 atoms, 9 k-points, bands at 1 k-point, spin-polarised): 84 s on 32 vCPUs (AMD EPYC).", "HSE06 single point, 2 runs (96 atoms, 4 k-points, spin-polarised, cell with vacuum): 18 to 24 min each on 32 vCPUs (Intel Xeon).", "HSE06 single point (48 atoms, 4 k-points, spin-polarised, cell with vacuum): 7.0 min on 16 vCPUs (AMD EPYC).", "r²SCAN single point, with its SCF unconverged (96 atoms, 9 k-points, spin-polarised, cell with vacuum): 33 min on 16 vCPUs (AMD EPYC).", "r²SCAN single point, with its SCF unconverged (96 atoms, 36 k-points, spin-polarised, cell with vacuum): 59 min on 32 vCPUs (Intel Xeon).", "r²SCAN single point, 2 runs (96 atoms, spin-polarised, cell with vacuum): 1.7 h (9 k-points) and 2.2 h (36 k-points) on 32 vCPUs.", "Together these used 257 vCPU-hours.", "These runs were for 5 cuts of its faces together."]}}